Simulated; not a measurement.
{"formula": "Ba2MnGe2O7", "space_group": "P-42_1m", "property": "magnetic ground state among collinear orders", "method": {"name": "r²SCAN+U (U = 1.7 eV on Mn)", "program": "dft", "known_error": "On oxides and halides with a U in our tests, it told rightly whether a magnet has a net moment or is an antiferromagnet in 158 of 184, missed measured ordered moments by 0.3 μB on average, and gave an order to 10 of 11 that really have none. Its competing phases and elements may have used any of our builds. Put on one zero, their energies agreed within 0.13 meV per atom in nine of ten, but about one magnetic run in fifty ended in another state."}, "notes": ["The moments are spins alone, and a site's is that within a sphere whose radius is about 0.4 of its atom's shortest bond.", "A label such as O3 counts that element's sites, in the structure's order.", "In our tests on oxides of divalent Mn or Ni, the gap in r²SCAN with a U was mostly too narrow, by up to 1.8 eV."], "caution": "Some of these results are doubtful; see the notes after them.", "structure": {"cell": {"a": 8.522, "c": 5.531}, "sites": [["Ba", "4e", 0.1656, 0.6656, 0.4922], ["Mn", "2a", 0, 0, 0], ["Ge", "4e", 0.361, 0.861, 0.0448], ["O", "2c", 0, 0.5, 0.8372], ["O", "4e", 0.3618, 0.8618, 0.7329], ["O", "8f", 0.0784, 0.1891, 0.8062]], "relaxed_in": "r²SCAN+U (U = 1.7 eV on Mn)", "starting_structure": "a calculated one from the Materials Project"}, "values": {"magnetic_order": "antiferromagnetic", "kind_of_order_is_decided_in_this_method": true, "net_moment_μB_per_formula_unit": 0.0, "site_moments_μB": {"Mn": [4.07, -4.07], "O3": [0.03, -0.03]}, "list_of_orders": [{"order": "spins opposed in all of the Mn–Mn pairs at 5.53 Å and all at 6.03 Å", "energy_meV_per_magnetic_atom": -2.2}, {"order": "the ground state's order (spins opposed in none of the Mn–Mn pairs at 5.53 Å and all at 6.03 Å)", "energy_meV_per_magnetic_atom": -2.2}, {"order": "spins opposed in all of the Mn–Mn pairs at 5.53 Å and half at 6.03 Å", "energy_meV_per_magnetic_atom": -1.2}, {"order": "spins opposed in none of the Mn–Mn pairs at 5.53 Å and half at 6.03 Å", "energy_meV_per_magnetic_atom": -1.2}, {"order": "parallel spins", "energy_meV_per_magnetic_atom": 0}]}, "ground_state": {"method": "r²SCAN+U", "program": "dft", "energy_above_hull_meV_per_atom": 0}, "notes_on_the_results": {"notes": ["By their coarse meshes of k-points, the list's energies can be several meV off.", "Spins are parallel out to 5.53 Å, and opposed in all of the Mn–Mn pairs at 6.03 Å and in all at 8.18 Å. The spins form alternating (100) layers, 4.3 Å apart.", "This is the lowest state found from six collinear starts. The list's distances and energies, per Mn, are from rougher runs with fewer k-points, on the structure relaxed from parallel spins. With the full k-points, and relaxed only where that promised a gain, this state lies 2.1 meV per Mn below parallel spins. Relaxing this order promised next to no gain, so its structure is the one to which the parallel start relaxed. The list leaves out further states, from 0.0 up."]}}